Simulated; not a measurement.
{"formula": "KNa2ThF8", "space_group": "I-4m2", "property": "plasma frequency and Fermi velocity", "method": {"name": "r²SCAN", "program": "The DFT code and BoltzTraP2 26.3.1", "known_error": "In our tests on 28 metals, its plasma frequencies missed the measured ones by 13% in the median and were mostly too high, most of all in the magnets Fe and FeSn, at 1.7 and 2.6 times the measured."}, "notes": ["BoltzTraP2 interpolated the bands from 278 irreducible k-points. The sums over the Fermi surface are at 300 K, without spin–orbit coupling. The plasma frequency is Drude's, unscreened. All electrons are taken to have one mean free path λ, which isn't calculated. Correlations that make electrons heavier are left out.", "These are the figures of the magnetic order that is given, and can change much with that order.", "The remaining notes are on the crystal's structure and ground state.", "r²SCAN can give a metal moments that are too large, or that the real one lacks, and can choose the wrong order."], "caution": "Some of these results are doubtful; see the notes after them.", "structure": {"cell": {"a": 5.587, "c": 11.79}, "sites": [["K", "2a", 0, 0, 0], ["Na", "2b", 0, 0, 0.5], ["Na", "2c", 0, 0.5, 0.25], ["Th", "2d", 0, 0.5, 0.75], ["F", "16j", 0.2309, 0.2499, 0.6359]], "relaxed_in": "r²SCAN", "starting_structure": "a calculated one from the Alexandria database"}, "values": {"plasma_frequency_eV": 1.02, "rms_fermi_velocity_1e5_m_per_s": 1.01, "resistivity_times_mean_free_path_1e-16_ohm_m2": 52.2, "lowest_plasma_frequency_eV": 0.18, "highest_plasma_frequency_eV": 1.24, "resistivity_times_mean_free_path_along_best_axis_1e-16_ohm_m2": 35.6, "resistivity_times_mean_free_path_along_worst_axis_1e-16_ohm_m2": 776, "spin_polarisation_of_current_percent": -100}, "ground_state": {"method": "r²SCAN", "program": "dft", "energy_above_hull_meV_per_atom": 91, "magnetic_order": "ferromagnetic", "kind_of_order_is_decided_in_this_method": false}, "notes_on_the_results": {"notes": ["The plasma frequency is 1.24 eV in the ab plane and 0.18 along c, with a root mean square of 1.02.", "The resistivity times λ is 35.6 × 10⁻¹⁶ Ω m² in the ab plane and 776 along c, with a harmonic mean of 52.2.", "The mean plasma frequency is 0.00 eV for the majority spin and 1.02 eV for the minority spin, which add in squares. In these sums the two spins have 0.00 and 0.60 states per eV and atom. With one relaxation time, the current's spin polarisation is 100%, in favour of the minority spin.", "A plasma frequency under 0.2 eV may be mostly the k-mesh's noise.", "The remaining notes are on the crystal's structure and ground state.", "The magnetic order is undecided, since a rougher run with opposed spins, which are slight within the atomic spheres, ended near or below parallel spins and wasn't followed up.", "The ground state's Fermi level lies about 0.3 eV below a gap of about 7.5 eV, with 1 hole between them for every 12 atoms. The crystal's carriers and moments are those of holes in its anions' p bands. A functional without exact exchange spreads such holes too far, and so can a hybrid on the same symmetric structure. A real crystal would probably trap them, on single anions or in bonds between two, and not be a magnetic metal.", "Spin–orbit coupling takes the ground state's density of states at the Fermi level from 0.62 to 0.99 per eV per atom. So large a change may come from a sharp peak, and is then unreliable."]}, "run_times": {"this_property": ["r²SCAN single point with band energies, 5 runs (12 atoms, 600 k-points, spin-polarised): from 22 s (bands at 46 k-points) to 63 s (bands at 320 k-points) on 16 vCPUs (Intel Xeon), summing to 3.7 min.", "BoltzTraP2, band interpolation and Boltzmann transport, 3 runs (12 atoms, 13 bands): from 4 s (46 irreducible k-points) to 8 s (278 irreducible k-points) on 4 vCPUs (AMD EPYC), summing to 17 s.", "Together these used 61 vCPU-minutes."]}}